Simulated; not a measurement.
{"formula": "BaAgSb", "space_group": "P-6m2", "property": "band gap under pressure", "method": {"name": "r²SCAN+rVV10, from cells of slightly less and more volume with the shape and atoms relaxed, at 0 K", "program": "dft", "known_error": "In our tests of r²SCAN on nine mostly stiff crystals without moments, the gap's dE/d ln V was on average 1.0 eV from the measured one and its dE/dP 7 meV per GPa, though a soft crystal's error per GPa can be many times that."}, "notes": ["The remaining notes are on the crystal's structure and ground state.", "With spin–orbit coupling a gap in r²SCAN+rVV10 is usually too narrow, so it needn't be nearer the real one than the gap without."], "caution": "Some of these results are doubtful; see the notes after them.", "values": {"gap_slope_with_pressure_meV_per_GPa": -22.8, "gap_slope_with_log_volume_eV": 1.0, "least_direct_gap_slope_with_log_volume_eV": -0.72, "hydrostatic_bulk_modulus_GPa": 43.8}, "structure": {"cell": {"a": 4.827, "c": 13.933}, "sites": [["Ba", "1a", 0, 0, 0], ["Ba", "2g", 0, 0, 0.3345], ["Ag", "1d", "1/3", "2/3", 0.5], ["Ag", "2i", "2/3", "1/3", 0.167], ["Sb", "1f", "2/3", "1/3", 0.5], ["Sb", "2h", "1/3", "2/3", 0.1696]], "relaxed_in": "r²SCAN+rVV10", "starting_structure": "a calculated one from the Alexandria database"}, "ground_state": {"method": "r²SCAN+rVV10", "program": "dft", "energy_above_hull_meV_per_atom": 11, "band_gap_eV": 0.27, "band_gap_with_spin_orbit_eV": 0.13, "magnetic_order": "none"}, "notes_on_the_results": {"notes": ["With 1% less and more volume (steps of 0.01 in ln V), and the shape and atoms relaxed, the pressure changes by +0.45 and −0.43 GPa, which is a bulk modulus of 43.8 GPa. Each 1% of volume changes a by 0.22% and c by 0.56%.", "The r²SCAN+rVV10 gap changes by −10 meV when squeezed and by +10 meV when stretched, so dE/d ln V is 1.00 eV and dE/dP is −22.8 meV per GPa.", "The least direct gap changes by +7 meV when squeezed and by −7 meV when stretched, so its dE/d ln V is −0.72 eV and its dE/dP is 16.4 meV per GPa.", "A slope of under 1 eV in the volume is within the method's error, so even its sign is unsure.", "Spin–orbit coupling more than halves the gap in r²SCAN+rVV10, so these values, which leave it out, may be far off.", "The remaining notes are on the crystal's structure and ground state.", "The crystal lies 11 meV per atom above another structure of this formula, one from the Materials Project in space group P6_3/mmc.", "In r²SCAN+rVV10, a gap as narrow as this crystal's is often half the real one, or less."]}, "run_times": {"this_property": ["r²SCAN+rVV10 relaxation in a fixed cell, 7 runs (9 atoms, 192 k-points): from 8 s (1 step) to 11 s (2 steps) on 16 vCPUs (AMD EPYC), summing to 65 s.", "r²SCAN+rVV10 single point with band energies, 2 runs (9 atoms, 147 k-points, bands at 64 k-points): 11 to 13 s each on 16 vCPUs (AMD EPYC).", "Together these used 24 vCPU-minutes."]}}